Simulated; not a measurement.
{"series": "The ions of VBrₙ, in the gas", "what_changes": "the number of Br ligands, n", "about": "These values are gathered from the members' own records, and the series may have further members that aren't given here. A pair of members is compared in the methods that have both. The methods disagree on it if two put it in opposite orders, each by more than any stated margin, and it's otherwise too close to tell if one is within that margin. Signs are counted likewise. A percentage is null where the mean size is within the margin. Agreement between methods doesn't show that they're right.", "quantities": [{"quantity": "the vertical ionisation energy, in eV", "methods_and_checks": ["Single points in PySCF, in a triple-zeta basis with diffuse functions (quadruple zeta for CCSD(T)), on ωB97X-D3(BJ) structures, with a shared spin–orbit shift and, unless the value is vertical, zero-point energy. A member may never have been made. The check that follows covers only the members that are marked as within it. On 24 measured vertical ionisation energies of transition metals' compounds (d⁰ and d¹⁰ halides and oxides, metallocenes and two carbonyls), ωB97M-V is off by a mean of 0.22 eV (2.3%), which passes the limit of 5% that was set beforehand, as do its trends."], "members": [{"member": "VBr", "note": "In r²SCAN-D4, VBr⁺ at the neutral's structure slid away from the electronic state that it started in. The lowest state of VBr⁺ at the neutral's structure differs from the neutral's by more than one electron's orbital, so a spectrum's first strong band may be another's.", "ωB97M-V": 7.45, "PBE0-D3(BJ)": 7.52, "r²SCAN-D4": 7.51, "B2GP-PLYP-D3(BJ)": 7.38, "CCSD(T)": 7.43}, {"member": "VBr2", "ωB97M-V": 9.36, "PBE0-D3(BJ)": 9.14, "r²SCAN-D4": 9.0, "B2GP-PLYP-D3(BJ)": 9.21, "CCSD(T)": 9.28}, {"member": "VBr3", "note": "ωB97M-V is 0.64 eV from CCSD(T) for this value, so the main value is unsure. CCSD(T) is unsure, since its triples move it by 1.05 eV for this value. Its own record has more doubts.", "ωB97M-V": 9.47, "PBE0-D3(BJ)": 9.12, "r²SCAN-D4": 8.63, "B2GP-PLYP-D3(BJ)": 8.45, "CCSD(T)": 8.82}, {"member": "VBr4", "note": "ωB97M-V is 0.86 eV from CCSD(T) for this value, so the main value is unsure. CCSD(T) is unsure, since its triples move it by 1.20 eV for this value. Its own record has more doubts.", "ωB97M-V": 9.24, "PBE0-D3(BJ)": 8.88, "r²SCAN-D4": 8.35, "B2GP-PLYP-D3(BJ)": 7.56, "CCSD(T)": 8.37}], "agreement": {"margin": 0.05, "all methods": {"on_each_member's_sign": {"agree": 4, "disagree": 0}, "on_each_pair's_order": {"agree": 5, "disagree": 1}}, "PBE0-D3(BJ) against ωB97M-V": {"on_each_member's_sign": {"agree": 4, "disagree": 0}, "on_each_pair's_order": {"agree": 5, "disagree": 0, "too_close_to_tell": 1}, "mean_difference": -0.215, "mean_absolute_difference_as_percent_of_the_mean_size": 2.8, "mean_absolute_difference_in_changes_between_members_as_percent_of_their_mean_size": 23.0}, "r²SCAN-D4 against ωB97M-V": {"on_each_member's_sign": {"agree": 4, "disagree": 0}, "on_each_pair's_order": {"agree": 5, "disagree": 1}, "mean_difference": -0.508, "mean_absolute_difference_as_percent_of_the_mean_size": 6.1, "mean_absolute_difference_in_changes_between_members_as_percent_of_their_mean_size": 53.9}, "B2GP-PLYP-D3(BJ) against ωB97M-V": {"on_each_member's_sign": {"agree": 4, "disagree": 0}, "on_each_pair's_order": {"agree": 5, "disagree": 1}, "mean_difference": -0.73, "mean_absolute_difference_as_percent_of_the_mean_size": 8.2, "mean_absolute_difference_in_changes_between_members_as_percent_of_their_mean_size": 92.2}, "CCSD(T) against ωB97M-V": {"on_each_member's_sign": {"agree": 4, "disagree": 0}, "on_each_pair's_order": {"agree": 5, "disagree": 1}, "mean_difference": -0.405, "mean_absolute_difference_as_percent_of_the_mean_size": 4.6, "mean_absolute_difference_in_changes_between_members_as_percent_of_their_mean_size": 50.5}}}, {"quantity": "the adiabatic ionisation energy, in eV", "methods_and_checks": ["Single points in PySCF, in a triple-zeta basis with diffuse functions (quadruple zeta for CCSD(T)), on ωB97X-D3(BJ) structures, with a shared spin–orbit shift and, unless the value is vertical, zero-point energy. A member may never have been made. Each ion has the lowest form that any start reached. Other isomers weren't searched for, and may lie lower. The check that follows covers only the members that are marked as within it. On 23 measured adiabatic ionisation energies of transition metals' compounds (small oxides, carbonyls, Cp compounds and three monofluorides), ωB97M-V is off by a mean of 0.22 eV (2.9%), which passes the limit of 5% that was set beforehand, as do its trends."], "members": [{"member": "VBr", "note": "In r²SCAN-D4, VBr⁺ slid away from the electronic state that it started in.", "ωB97M-V": 7.38, "PBE0-D3(BJ)": 7.44, "r²SCAN-D4": 7.41, "B2GP-PLYP-D3(BJ)": 7.32, "CCSD(T)": 7.35}, {"member": "VBr2", "ωB97M-V": 9.02, "PBE0-D3(BJ)": 8.84, "r²SCAN-D4": 8.57, "B2GP-PLYP-D3(BJ)": 8.83, "CCSD(T)": 8.86}, {"member": "VBr3", "note": "ωB97M-V is 0.56 eV from CCSD(T) for this value, so the main value is unsure. CCSD(T) is unsure, since its triples move it by 0.91 eV for this value. Its own record has more doubts.", "ωB97M-V": 9.2, "PBE0-D3(BJ)": 8.93, "r²SCAN-D4": 8.51, "B2GP-PLYP-D3(BJ)": 8.26, "CCSD(T)": 8.64}, {"member": "VBr4", "note": "ωB97M-V is 0.69 eV from CCSD(T) for this value, so the main value is unsure. CCSD(T) is unsure, since its triples move it by 0.97 eV for this value. Its own record has more doubts.", "ωB97M-V": 9.07, "PBE0-D3(BJ)": 8.78, "r²SCAN-D4": 8.34, "B2GP-PLYP-D3(BJ)": 7.67, "CCSD(T)": 8.39}], "agreement": {"margin": 0.05, "all methods": {"on_each_member's_sign": {"agree": 4, "disagree": 0}, "on_each_pair's_order": {"agree": 4, "disagree": 1, "too_close_to_tell": 1}}, "PBE0-D3(BJ) against ωB97M-V": {"on_each_member's_sign": {"agree": 4, "disagree": 0}, "on_each_pair's_order": {"agree": 5, "disagree": 0, "too_close_to_tell": 1}, "mean_difference": -0.17, "mean_absolute_difference_as_percent_of_the_mean_size": 2.3, "mean_absolute_difference_in_changes_between_members_as_percent_of_their_mean_size": 20.7}, "r²SCAN-D4 against ωB97M-V": {"on_each_member's_sign": {"agree": 4, "disagree": 0}, "on_each_pair's_order": {"agree": 4, "disagree": 1, "too_close_to_tell": 1}, "mean_difference": -0.46, "mean_absolute_difference_as_percent_of_the_mean_size": 5.5, "mean_absolute_difference_in_changes_between_members_as_percent_of_their_mean_size": 45.7}, "B2GP-PLYP-D3(BJ) against ωB97M-V": {"on_each_member's_sign": {"agree": 4, "disagree": 0}, "on_each_pair's_order": {"agree": 4, "disagree": 1, "too_close_to_tell": 1}, "mean_difference": -0.647, "mean_absolute_difference_as_percent_of_the_mean_size": 7.5, "mean_absolute_difference_in_changes_between_members_as_percent_of_their_mean_size": 86.6}, "CCSD(T) against ωB97M-V": {"on_each_member's_sign": {"agree": 4, "disagree": 0}, "on_each_pair's_order": {"agree": 4, "disagree": 1, "too_close_to_tell": 1}, "mean_difference": -0.357, "mean_absolute_difference_as_percent_of_the_mean_size": 4.1, "mean_absolute_difference_in_changes_between_members_as_percent_of_their_mean_size": 42.6}}}, {"quantity": "the adiabatic electron affinity, in eV", "methods_and_checks": ["Single points in PySCF, in a triple-zeta basis with diffuse functions (quadruple zeta for CCSD(T)), on ωB97X-D3(BJ) structures, with a shared spin–orbit shift and, unless the value is vertical, zero-point energy. A member may never have been made. Each ion has the lowest form that any start reached. Other isomers weren't searched for, and may lie lower. The check that follows covers only the members that are marked as within it. On 36 measured adiabatic electron affinities of transition metals' compounds (mostly oxides and carbonyls, with only two halides), ωB97M-V is off by a mean of 0.20 eV (9.8%), which passes the limit of 12% that was set beforehand, as do its trends."], "members": [{"member": "VBr", "note": "The methods disagree on the spin of VBr⁻: the sextet is lower in PBE0-D3(BJ) and r²SCAN-D4, by up to 0.15 eV. The relaxed VBr⁻ is taken as the quartet in every method.", "ωB97M-V": 1.22, "PBE0-D3(BJ)": 1.0, "r²SCAN-D4": 0.91, "B2GP-PLYP-D3(BJ)": 1.19, "CCSD(T)": 1.32}, {"member": "VBr2", "ωB97M-V": 1.78, "PBE0-D3(BJ)": 1.82, "r²SCAN-D4": 1.75, "B2GP-PLYP-D3(BJ)": 1.75, "CCSD(T)": 1.65}, {"member": "VBr3", "note": "In B2GP-PLYP-D3(BJ), VBr3 slid away from the electronic state that it started in.", "ωB97M-V": 3.33, "PBE0-D3(BJ)": 3.1, "r²SCAN-D4": 2.84, "B2GP-PLYP-D3(BJ)": 3.19, "CCSD(T)": 3.08}, {"member": "VBr4", "note": "ωB97M-V is 0.52 eV from CCSD(T) for this value, so the main value is unsure. CCSD(T) is unsure, since its triples move it by 0.95 eV for this value.", "ωB97M-V": 4.38, "PBE0-D3(BJ)": 4.04, "r²SCAN-D4": 3.64, "B2GP-PLYP-D3(BJ)": 3.57, "CCSD(T)": 3.86}], "agreement": {"margin": 0.05, "all methods": {"on_each_member's_sign": {"agree": 4, "disagree": 0}, "on_each_pair's_order": {"agree": 6, "disagree": 0}}, "PBE0-D3(BJ) against ωB97M-V": {"on_each_member's_sign": {"agree": 4, "disagree": 0}, "on_each_pair's_order": {"agree": 6, "disagree": 0}, "mean_difference": -0.187, "mean_absolute_difference_as_percent_of_the_mean_size": 7.7, "mean_absolute_difference_in_changes_between_members_as_percent_of_their_mean_size": 10.4}, "r²SCAN-D4 against ωB97M-V": {"on_each_member's_sign": {"agree": 4, "disagree": 0}, "on_each_pair's_order": {"agree": 6, "disagree": 0}, "mean_difference": -0.392, "mean_absolute_difference_as_percent_of_the_mean_size": 14.7, "mean_absolute_difference_in_changes_between_members_as_percent_of_their_mean_size": 20.9}, "B2GP-PLYP-D3(BJ) against ωB97M-V": {"on_each_member's_sign": {"agree": 4, "disagree": 0}, "on_each_pair's_order": {"agree": 6, "disagree": 0}, "mean_difference": -0.253, "mean_absolute_difference_as_percent_of_the_mean_size": 9.4, "mean_absolute_difference_in_changes_between_members_as_percent_of_their_mean_size": 22.2}, "CCSD(T) against ωB97M-V": {"on_each_member's_sign": {"agree": 4, "disagree": 0}, "on_each_pair's_order": {"agree": 6, "disagree": 0}, "mean_difference": -0.2, "mean_absolute_difference_as_percent_of_the_mean_size": 9.3, "mean_absolute_difference_in_changes_between_members_as_percent_of_their_mean_size": 18.0}}}, {"quantity": "the peak of the total cross section for ionisation by electrons, in Å²", "methods_and_checks": ["The binary-encounter-Bethe (BEB) model, on PySCF's Hartree–Fock orbitals with its threshold moved to DFT's ionisation energy, or on G₀W₀'s levels from ωB97X-D3(BJ). Both have core potentials beyond Ne. On 1 measured peak cross section of a transition metal's compound, BEB on Hartree–Fock's levels is off by 0.30 Å² (2.0%), but that is too few to judge."], "members": [{"member": "VBr", "BEB on Hartree–Fock's levels": 10.0, "BEB on G₀W₀'s levels": 9.44}, {"member": "VBr2", "BEB on Hartree–Fock's levels": 11.3, "BEB on G₀W₀'s levels": 12.2}, {"member": "VBr3", "note": "In B2GP-PLYP-D3(BJ), VBr3 slid away from the electronic state that it started in.", "BEB on Hartree–Fock's levels": 14.7, "BEB on G₀W₀'s levels": 15.9}, {"member": "VBr4", "BEB on Hartree–Fock's levels": 17.7, "BEB on G₀W₀'s levels": 20.1}], "agreement": {"BEB on G₀W₀'s levels against BEB on Hartree–Fock's levels": {"on_each_member's_sign": {"agree": 4, "disagree": 0}, "on_each_pair's_order": {"agree": 6, "disagree": 0}, "mean_difference": 0.985, "mean_absolute_difference_as_percent_of_the_mean_size": 9.4, "mean_absolute_difference_in_changes_between_members_as_percent_of_their_mean_size": 34.6}}}, {"quantity": "the mean static electronic polarisability, in Å³", "methods_and_checks": ["ωB97M-V without its VV10 term, in PySCF, with all electrons in x2c-TZVPPall and diffuse functions. The polarisability is the electronic part alone, from the dipole in small static fields. The check that follows covers only the members that are marked as within it. On 16 measured polarisabilities (of hydrides, halides, three metallocenes and OsO4), ωB97M-V is off by a mean of 0.31 Å³ (3.6%), which passes the limit of 6% that was set beforehand, as do its trends."], "members": [{"member": "VBr", "ωB97M-V": 12.6}, {"member": "VBr2", "ωB97M-V": 11.4}, {"member": "VBr3", "note": "It has no value, since the dipole didn't change linearly with the field. In B2GP-PLYP-D3(BJ), VBr3 slid away from the electronic state that it started in."}, {"member": "VBr4", "ωB97M-V": 19.2}]}]}